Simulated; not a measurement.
{"formula": "SrGa2O4", "space_group": "P2_1", "property": "point defect", "of": {"defect": "interstitial Sr"}, "method": {"name": "r²SCAN supercell at one k-point, searched from several starting structures in PBEsol, corrected for its size, and set against HSE06's band edges", "program": "VASP 6.6.1, with our DFT code for the band edges and the permittivity, and pydefect 0.10.1 for the correction"}, "notes": ["Charges from +2 to 0 were calculated, in a supercell of 56 atoms whose images lie 9.7 Å apart. There, at one mean-value k-point, away from Γ, VASP relaxed six defect structures with PBEsol, and then, with r²SCAN, the best at each charge that the defect held. A relaxation stops, often at its first step in the second functional, once it is predicted to gain under 4 meV more in the first or 8 meV in the second, and that gain is counted. One that runs out of steps may have up to 50 meV left. The size correction (after Kumagai and Oba) uses a static permittivity of 7.8 to 11.1 by axis.", "Only its likeliest places were calculated, so a lower one may have been missed. Only the nearest neighbours are listed, so longer bonds may be left out.", "The remaining notes are on the crystal's structure and ground state.", "The gap in r²SCAN is typically 20 to 30% too narrow, by our tests."], "caution": "Some of these results are doubtful; see the notes after them.", "structure": {"cell": {"a": 5.316, "b": 8.984, "c": 8.496, "beta": 93.77}, "sites": [["Sr", "2a", 0.1964, 0, 0.0361], ["Sr", "2a", 0.2459, 0.008, 0.49], ["Ga", "2a", 0.1927, 0.6756, 0.3242], ["Ga", "2a", 0.2239, 0.6726, 0.7159], ["Ga", "2a", 0.2694, 0.3449, 0.2024], ["Ga", "2a", 0.2942, 0.333, 0.8094], ["O", "2a", 0.0627, 0.7931, 0.852], ["O", "2a", 0.0894, 0.4841, 0.7298], ["O", "2a", 0.0961, 0.7361, 0.5201], ["O", "2a", 0.1165, 0.1568, 0.7898], ["O", "2a", 0.3419, 0.4925, 0.3469], ["O", "2a", 0.3694, 0.4075, 0.0103], ["O", "2a", 0.3944, 0.8293, 0.2699], ["O", "2a", 0.4293, 0.1685, 0.2643]], "relaxed_in": "r²SCAN", "starting_structure": "a guess, made by putting other elements into another crystal's structure, and relaxing or resizing it with learned potentials"}, "values": {"stable_charges": null, "transition_levels": null, "formation_energy_with_fermi_level_at_valence_band_top_eV": null, "formation_energy_with_fermi_level_in_mid_gap_eV": null}, "ground_state": {"method": "r²SCAN", "program": "our DFT code", "energy_above_hull_meV_per_atom": 7, "magnetic_order": "none"}, "notes_on_the_results": {"notes": ["The band edges are HSE06's, by our DFT code, 4.8 eV apart. Aligned by the mean electrostatic potential, HSE06's valence-band top lies 0.77 eV below r²SCAN's, and its conduction-band bottom 0.34 eV above r²SCAN's, whose gap is 3.70 eV with the supercell's settings. Unless it is said below, a deep level stays put while those edges move, so its depth changes by that edge's shift.", "The defect's levels aren't settled, since at a charge of 0 the whole cell rearranged. Started from the same rearrangement, the perfect supercell gains nothing that matters in PBEsol, so the rearrangement is the defect's own, and reaches too far for this cell.", "The study goes on without counting those runs of the defect, so none of the numbers below is settled. That leaves no calculated state at a charge of 0, though one there may be stable. It may lie far lower, so any formation energy below may be far too high, and any charge beyond those that were calculated is a guess. As the Fermi level rises through the gap, the defect's charge goes from +2 to +1, then 0. (+2/+1) is shallow: no deeper state of its electron was found, and a hydrogen-like model with a calculated band mass of 0.38 free-electron masses binds it by roughly 0.23 eV. (+1/0) isn't settled: at a charge of 0, a state that holds its electron may be missing. It isn't known whether the defect can turn negative.", "At a charge of +2, it has 7 O at 2.42 to 2.94 Å and 2 Ga at 2.89 Å.", "Formation energy, not settled: −0.35 eV with the Fermi level in mid-gap (−5.15 eV at the valence-band top and 4.17 eV or less at the conduction-band bottom), under the conditions of growth that favour the defect most, with a chemical potential, counted from the element at 0 K, of −2.84 eV for Sr, in equilibrium with elemental Ga and solid Sr₃Ga₄O₉ from the Materials Project. Under the conditions that favour it least, it costs 2.76 eV more. Where the energy is below zero, the defect would form until it had moved the Fermi level.", "At a charge of 0 at least one starting structure didn't settle, or rearranged the whole cell, and is left out.", "These further numbers aren't settled. A state at a charge of 0 isn't counted, since the whole cell rearranged. If it is counted, then by r²SCAN's own states, at +2 and 0, (+2/0) lies 0.77 eV below the conduction-band bottom.", "The remaining notes are on the crystal's structure and ground state.", "The crystal lies 7 meV per atom above another structure of this formula, one from the Materials Project in space group P2_1/c."], "on_the_method": {"known_error": "This sort of defect wasn't checked systematically, but donors' levels deeper than 0.1 eV were 0.4 eV from measured ones on average, and anion vacancies' 0.6 eV; formation energies were 0.5 eV off for Schottky and Frenkel pairs, nearly all in halides, and a like calculation of neutral oxygen vacancies was 0.8 eV off."}}, "run_times": {"this_property": ["Our DFT code, r²SCAN single point (28 atoms, 24 k-points): 35 s on 4 vCPUs (Intel Xeon).", "Our DFT code, HSE06 single point (28 atoms, 16 k-points): 3.2 min on 16 vCPUs (Intel Xeon).", "Our DFT code, r²SCAN single point with band energies (28 atoms, 54 k-points, bands at 4 k-points): 11 s on 16 vCPUs (AMD EPYC).", "Our DFT code, r²SCAN DFPT Γ-point phonons, permittivity and Born charges with their ground state (28 atoms, 24 k-points, further k-points of its own for the field's response): 6.7 min on 16 vCPUs (Intel Xeon).", "pydefect, finite-size charge corrections, 5 runs: 2 to 3 s each on 4 vCPUs, summing to 12 s.", "Its runs, timed or not, include those on the perfect crystal, and any on an element, but not those behind its hull of competing phases."]}}